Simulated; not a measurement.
{"material": "amorphous As₄₂Ge₂₂Se₃₆", "family": "selector and phase-change alloys", "design": {"base": "As", "second": "Ge", "second_percent": 22, "third": "Se", "third_percent": 36, "fourth": null, "fourth_percent": 0}, "nominal_atomic_percent": {"As": 42.0, "Ge": 22.0, "Se": 36.0}, "method": "One cell of this glass, which learned potentials quenched from the melt and DFT then relaxed. One cell's values scatter about the glass's. The melts were cooled under a load, which was chosen to bring six trial glasses near their measured densities. So fast a quench leaves more disorder than a real glass has, and the composition may really crystallise or unmix. VASP then calculated the cells in r²SCAN+rVV10 at one k-point, without spin. A cell counts as relaxed if no force is over 0.15 eV/Å. A learned potential proposes how the ions follow a strain or a field, and directions in which it slides are pinned. That can leave one cell's modulus a fifth too high. The moduli are Voigt's averages, an upper bound. Neighbours are counted within 0.4 Å of the sum of their covalent radii but not across four-membered rings, and their means are over the atoms. The mean bond length averages each kind of bond's median. The formation energy is from the elements' crystals and molecules, whose runs had their own cutoff and k-meshes, with no correction. The electrons' responses are plain r²SCAN's. The spectrum is of independent electrons on a finer mesh, with the empty bands raised by HSE06's shift. Tauc's line is fitted where α is 100,000 to 400,000 per cm. The index is at 1550 nm, from that spectrum alone. The index leaves out the defects' absorption, below the Tauc gap or under 0.25 eV in r²SCAN. A nearly gapless cell's index can be a fifth from the others'.", "check_against_measurements": {"summary": "Against measurements on chalcogenide films and glasses, this method's mean error, and its root-mean-square error in a change, were: density 3% low and 4% (32 cases, and 1 with no value); Young's modulus 14% low and 20% (32 cases); index 7% high and 11% (18 cases); dielectric constant κ 4% high and 24% (8 cases, and 2 with no value); Tauc gap 22% low and 29% (27 cases). Over amorphous materials of all sorts, they were 1% high and 2% for 50 bond lengths, and 1% high and 13% for 53 coordination numbers. Between like materials the Tauc gap did no better than predicting no change. There were too few cases to judge dielectric constant κ. No formation energy or thermal conductivity was compared.", "properties": {"density": {"bar": "met", "least_change_taken_as_resolved": "10%"}, "Young's modulus": {"bar": "missed, with an error in a change of 20%, against a bar of 13% and 44% for predicting no change", "least_change_taken_as_resolved": "22%"}, "refractive index": {"bar": "missed, with an error in a change of 11%, against a bar of 3.5% and 22% for predicting no change", "least_change_taken_as_resolved": "13%"}, "mean bond length": {"bar": "missed, with an error in a change of 2.7% among films, against a bar of 2% and 22% for predicting no change", "least_change_taken_as_resolved": "4%"}, "mean coordination number": {"bar": "missed, with an error in a change of 13% (15% among films), against a bar of 10% and 69% for predicting no change", "least_change_taken_as_resolved": "17%"}}, "failed": {"Tauc gap, between like materials": "an error in a change of 29%, against a bar of 9% and 24% for predicting no change"}}, "atoms_in_the_cell": {"As": 42, "Ge": 22, "Se": 36}, "density_g_per_cm3": 4.655, "youngs_modulus_gpa": 25.992, "mean_coordination": 2.86, "mean_bond_length_angstrom": 2.45, "formation_energy_ev_per_atom": -0.035, "static_dielectric_constant": 14.378, "refractive_index": 3.397, "tauc_gap_ev": 1.064, "bulk_modulus_gpa": 19.886, "shear_modulus_gpa": 10.136, "electronic_dielectric_constant": 10.764, "hse06_gap_between_levels_at_gamma_ev": 0.85, "failures": [], "structure_from_the_learned_potential": {"cubic_cell_side_angstrom": 13.933, "positions_angstrom": {"As": [[13.052, 4.645, 0.61], [11.312, 1.746, 0.878], [12.858, 7.831, 12.397], [3.404, 4.795, 10.913], [8.343, 6.905, 5.152], [0.798, 3.608, 11.392], [7.073, 10.407, 4.157], [3.312, 11.007, 4.432], [6.565, 0.019, 3.661], [7.032, 2.992, 1.338], [13.643, 9.299, 10.532], [2.716, 11.681, 9.482], [7.639, 3.391, 9.061], [5.319, 1.989, 4.587], [9.906, 5.009, 2.463], [6.71, 12.422, 5.61], [4.591, 2.776, 11.71], [11.667, 6.56, 1.466], [11.901, 2.682, 8.787], [2.207, 9.715, 10.986], [4.116, 10.463, 7.747], [7.465, 3.217, 4.955], [1.611, 0.954, 6.012], [2.968, 3.423, 1.162], [3.935, 3.025, 7.742], [3.991, 0.001, 1.493], [0.73, 1.585, 12.88], [3.939, 5.336, 8.579], [1.077, 2.363, 2.316], [1.914, 1.673, 8.382], [7.34, 0.659, 0.424], [8.624, 8.507, 0.303], [11.722, 2.495, 6.294], [2.7, 0.943, 11.547], [9.862, 3.3, 13.565], [5.03, 9.351, 5.023], [10.563, 7.668, 11.565], [9.911, 6.465, 13.644], [4.292, 12.456, 6.154], [0.292, 3.499, 8.961], [5.072, 3.64, 2.705], [8.367, 1.706, 12.336]], "Ge": [[6.745, 3.48, 12.896], [2.613, 6.847, 4.28], [13.429, 13.529, 12.071], [5.001, 12.237, 10.199], [11.997, 7.667, 7.681], [12.015, 12.413, 6.669], [4.164, 11.565, 2.196], [11.865, 11.911, 3.296], [9.476, 0.271, 1.653], [1.428, 5.442, 1.04], [13.108, 0.542, 5.822], [1.288, 3.058, 4.75], [4.006, 6.569, 12.509], [13.863, 9.456, 5.301], [13.003, 5.247, 12.207], [3.464, 13.204, 13.141], [9.042, 7.346, 7.537], [5.477, 2.226, 9.466], [11.791, 0.345, 9.587], [2.038, 11.161, 13.038], [6.348, 5.299, 8.223], [6.827, 7.268, 13.044]], "Se": [[10.363, 12.916, 8.289], [10.36, 11.937, 1.437], [11.213, 3.042, 2.921], [8.878, 0.681, 3.955], [10.685, 5.72, 8.154], [1.846, 7.119, 13.272], [9.548, 9.716, 12.393], [3.066, 4.643, 5.155], [13.324, 4.187, 5.685], [6.446, 5.392, 5.758], [1.914, 8.249, 6.057], [12.705, 0.219, 3.477], [5.291, 6.079, 0.522], [13.831, 10.931, 7.19], [11.014, 3.991, 11.557], [4.637, 7.692, 3.326], [11.086, 13.901, 11.848], [6.443, 10.898, 1.91], [10.103, 5.356, 4.871], [13.925, 13.227, 9.722], [10.288, 9.275, 8.191], [5.214, 8.446, 11.724], [7.112, 7.428, 8.865], [12.221, 7.772, 5.316], [1.783, 0.06, 2.415], [6.112, 0.02, 8.973], [0.097, 7.57, 8.896], [13.652, 11.605, 13.454], [10.559, 11.348, 5.155], [13.756, 10.433, 3.098], [7.521, 5.394, 11.656], [6.198, 10.608, 8.96], [0.759, 6.782, 2.882], [2.906, 9.938, 0.933], [8.209, 2.21, 7.051], [5.589, 12.328, 12.485]]}}, "structure_relaxed_by_dft": {"cubic_cell_side_angstrom": 13.936, "positions_angstrom": {"As": [[13.078, 4.649, 0.572], [11.368, 1.769, 0.875], [12.936, 7.917, 12.455], [3.439, 4.724, 10.99], [8.324, 6.94, 5.095], [0.828, 3.456, 11.418], [7.06, 10.388, 4.162], [3.318, 11.081, 4.415], [6.597, 0.033, 3.654], [7.139, 3.016, 1.293], [13.69, 9.363, 10.547], [2.735, 11.737, 9.456], [7.604, 3.469, 9.092], [5.336, 2.012, 4.563], [9.956, 5.043, 2.392], [6.75, 12.442, 5.619], [4.56, 2.695, 11.889], [11.743, 6.599, 1.424], [11.88, 2.674, 8.871], [2.295, 9.722, 10.936], [4.161, 10.489, 7.739], [7.488, 3.236, 4.962], [1.628, 0.937, 6.07], [2.983, 3.408, 1.191], [3.924, 2.963, 7.844], [4.014, 0.007, 1.439], [0.573, 1.411, 12.885], [3.844, 5.297, 8.623], [1.084, 2.39, 2.37], [1.884, 1.623, 8.446], [7.391, 0.678, 0.372], [8.706, 8.525, 0.259], [11.696, 2.446, 6.362], [2.415, 0.748, 11.455], [9.877, 3.307, 13.596], [4.97, 9.376, 4.996], [10.686, 7.713, 11.475], [10.012, 6.483, 13.556], [4.329, 12.517, 6.159], [0.291, 3.478, 8.983], [5.161, 3.636, 2.647], [8.419, 1.742, 12.317]], "Ge": [[6.752, 3.55, 12.814], [2.572, 6.854, 4.307], [13.263, 13.371, 12.094], [5.021, 12.306, 10.179], [11.981, 7.655, 7.716], [11.992, 12.409, 6.704], [4.223, 11.578, 2.167], [11.91, 11.941, 3.284], [9.515, 0.308, 1.644], [1.443, 5.43, 1.083], [13.128, 0.516, 5.89], [1.294, 3.06, 4.817], [4.053, 6.542, 12.541], [13.826, 9.481, 5.323], [13.089, 5.266, 12.145], [3.401, 13.224, 13.104], [8.994, 7.365, 7.511], [5.447, 2.256, 9.619], [11.655, 0.329, 9.642], [2.107, 11.109, 13.03], [6.264, 5.331, 8.198], [6.895, 7.298, 12.998]], "Se": [[10.242, 13.02, 8.188], [10.428, 11.974, 1.417], [11.284, 3.094, 2.907], [8.911, 0.7, 3.964], [10.605, 5.717, 8.12], [1.905, 7.109, 13.344], [9.523, 9.714, 12.283], [3.081, 4.671, 5.209], [13.274, 4.146, 5.725], [6.41, 5.379, 5.718], [1.895, 8.316, 6.06], [12.752, 0.235, 3.536], [5.393, 6.044, 0.504], [13.779, 10.89, 7.274], [11.058, 3.985, 11.59], [4.571, 7.72, 3.286], [10.889, 13.777, 11.865], [6.535, 10.96, 1.908], [10.076, 5.401, 4.814], [13.769, 13.193, 9.714], [10.272, 9.269, 8.218], [5.208, 8.455, 11.722], [7.033, 7.479, 8.789], [12.2, 7.776, 5.34], [1.815, 0.077, 2.421], [6.07, 0.081, 8.906], [0.029, 7.498, 9.005], [13.67, 11.384, 13.407], [10.591, 11.352, 5.134], [13.744, 10.402, 3.077], [7.669, 5.476, 11.615], [6.22, 10.637, 8.994], [0.69, 6.72, 2.946], [3.028, 9.884, 0.928], [8.184, 2.262, 7.086], [5.592, 12.455, 12.45]]}}, "run_times": ["melt and quench on a learned NEP in LAMMPS, and an anneal on PET-MAD-S 1.6, 6 runs (100 atoms): 776 to 1,166 s each on 4 vCPUs (AMD EPYC, Intel Xeon).", "r²SCAN+rVV10 relaxation in VASP, 6 runs (100 atoms): 455 to 1,292 s each on 16 vCPUs (AMD EPYC).", "r²SCAN response to a field in VASP, 4 runs (100 atoms): 2,338 to 3,062 s each on 16 vCPUs (AMD EPYC).", "r²SCAN+rVV10 force constants in VASP, 4 runs (100 atoms): 363 to 616 s each on 16 vCPUs (AMD EPYC, Intel Xeon).", "r²SCAN+rVV10 elastic constants in VASP, 6 runs (100 atoms): 990 to 4,188 s each on 16 vCPUs (AMD EPYC).", "HSE06 levels in VASP, 4 runs (100 atoms): 161 to 226 s each on 16 vCPUs (AMD EPYC, Intel Xeon).", "r²SCAN optical spectrum in VASP, 4 runs (100 atoms): 427 to 1,374 s each on 16 vCPUs (AMD EPYC, Intel Xeon)."]}